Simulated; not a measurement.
{"formula": "UO2", "space_group": "Fm-3m", "property": "the elastic constants, and the bulk, shear and Young's moduli", "method": {"name": "small strains, starting from the crystal as relaxed in vdW-DF-cx", "program": "VASP 6.6.1", "run_in": "vdW-DF-cx", "as_run": ["VASP strained the relaxed crystal, in vdW-DF-cx."], "in_general": "The cell is strained slightly along each independent direction, its atoms are relaxed, and the elastic constants are read from the stresses, in the ground state's own method and magnetic order. The moduli are Hill's means for a dense polycrystal at 0 K. They say how a perfect crystal gives at first, and nothing of when it yields or breaks. Our DFT code, VASP or ABINIT gives the forces and stresses, and our own scripts fit the constants to them. Outside our DFT code they also relax the atoms, and they correct VASP's stress for its cutoff.", "caveats": ["The ground state's runs didn't search the filling of the open d or f shell, so a state of lower energy, perhaps with a gap, may have been missed."]}, "notes": ["VASP strained the relaxed crystal, in vdW-DF-cx."], "values": {"bulk_modulus_in_GPa": 218, "shear_modulus_in_GPa": 96, "Young's_modulus_in_GPa": 251}, "structure": {"cell": {"a": 5.372}, "sites": [["U", "4a", 0, 0, 0], ["O", "8c", 0.25, 0.25, 0.25]], "relaxed_in": "vdW-DF-cx", "starting_structure": "a measured one from the Crystallography Open Database"}, "notes_on_the_results": {"notes": ["Elastic constants in GPa (atoms relaxed under strains of about 2%): C₁₁ = 392, C₁₂ = 131, C₄₄ = 78.1.", "A polycrystal, by Hill's mean: bulk modulus 218 GPa, shear modulus 96.1 GPa, Young's modulus 251 GPa, Poisson's ratio 0.31."]}, "run_times": {"this_calculation": ["The learned potential PET-OMat, finite-difference Hessian to precondition DFT's relaxation, 3 runs (3 atoms): 1 to 10 s each on 4 vCPUs (AMD EPYC), summing to 21 s.", "VASP, vdW-DF-cx relaxation in a fixed cell for the elastic constants, 3 runs (3 atoms, 19×19×19 k-mesh, spin-polarised): from 59 s (1 step) to 7.9 min (3 steps) on 16 vCPUs (AMD EPYC), summing to 15 min.", "Together these used 3.9 vCPU-hours."]}}